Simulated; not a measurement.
{"property": "how strain changes a point defect's energies", "host": "fcc Ir", "formula": "Ir", "defect": "In on a site of Ir", "symbol": "In_Ir", "method": "Plane-wave PAW DFT, in a supercell of 108 sites with 6×6×6 k-points, Methfessel–Paxton smearing of 0.2 eV and the defect's own symmetry, at 0 K and without vibrations, dispersion or spin–orbit coupling. It started on that site and was rattled and relaxed, and no other site was searched. PBEsol relaxed the atoms to 0.005 eV/Å without strain, and to 0.01 at each strain of the series. r²SCAN and RPBE each moved the atoms again, without strain. Each method has its own lattice and elastic constants, and its cutoff's middle is 390 eV in PBEsol, 570 eV in r²SCAN and 390 eV in RPBE. Each relaxed cell was searched for lower electronic states of that symmetry. A strained one starts from the unstrained structure and magnetic order, so another form may come lower under strain. Dipoles come from the stress less the perfect supercell's, averaged over the defect's own symmetry.", "known_error": "On about 4×4×4 k-points the main method (PBEsol, or RPBE in Fe, Co and Ni) missed 63 measured volumes of solutes and vacancies in elemental metals by just over 25% of their mean size on average, with every clear sign right, which narrowly fails a mark that was set beforehand. It was worst in iron and for both vacancies that were checked, whose contractions came out about twice the measured ones. No compound was checked. The series' departures from straight lines depend on the k-mesh, and are unsure.", "definitions": "Strain and stress are positive in tension. The conventional cell's a lies along x and its b in the plane of x and y, and tensors are listed as xx, yy, zz, yz, xz and xy. The elastic dipole is minus the formation energy's slope in the strain, with the atoms' chemical potentials fixed. The relaxation volume is that energy's slope in the pressure, where 1 Å³ is 6.24 meV/GPa. It's the crystal's change of volume at a fixed number of sites. An atom's listed neighbours are only its nearest, and may leave out bonds that are over about a tenth longer. Under biaxial strain the crystal is a film on the named plane with a free face, and under uniaxial stress a bar along the named direction with free sides, both by linear elasticity.", "notes": [], "host_crystal": {"space_group": "Fm-3m", "a_b_c_Å": {"PBEsol": [3.83, 3.83, 3.83], "r²SCAN": [3.845, 3.845, 3.845], "RPBE": [3.886, 3.886, 3.886]}, "volume_per_atom_Å3": {"PBEsol": 14.05, "r²SCAN": 14.21, "RPBE": 14.67}, "bulk_modulus_GPa": {"PBEsol": 387, "r²SCAN": 378, "RPBE": 332}, "elastic_constants_in_PBEsol_GPa": {"C11": 649, "C12": 257, "C44": 286}}, "structure_in_PBEsol": {"point_group_within_0.04_Å": "m-3m", "in_words": "One In has 12 Ir at 2.75 Å, and lies on a site of Ir, which in the perfect crystal has 12 neighbours at a mean 2.71 Å.", "nearest_atoms_Å": ["In 0.00 0.00 0.00", "Ir 1.95 1.95 0.00", "Ir 1.95 0.00 1.95", "Ir 1.95 0.00 -1.95", "Ir -1.95 1.95 0.00", "Ir -1.95 -1.95 0.00", "Ir 0.00 -1.95 -1.95", "Ir -1.95 0.00 1.95", "Ir 0.00 1.95 1.95", "Ir 0.00 -1.95 1.95", "Ir 1.95 -1.95 0.00", "Ir -1.95 0.00 -1.95", "Ir 0.00 1.95 -1.95"]}, "Bader_charges_and_volumes_in_PBEsol": "In +0.92 e and 11.9 Å³", "elastic_dipole_eV": {"PBEsol": [10.9, 10.9, 10.9, 0.0, 0.0, 0.0], "r²SCAN": [11.0, 11.0, 11.0, 0.0, 0.0, 0.0], "RPBE": [10.7, 10.7, 10.7, 0.0, 0.0, 0.0]}, "relaxation_volume_Å3": {"PBEsol": 4.5, "r²SCAN": 4.7, "RPBE": 5.2}, "slopes_of_the_formation_energy": {"meV_per_%_of_biaxial_strain": {"(1 1 1)": {"PBEsol": -162, "r²SCAN": -163, "RPBE": -160}}, "meV_per_%_of_strain_under_uniaxial_stress": {"[1 0 0]": {"PBEsol": -47, "r²SCAN": -48, "RPBE": -48}}}, "agreement_of_the_methods": "Each of the defect's volumes and slopes has 3 methods. Of the 3 that aren't close to zero, they agree on every sign, and their range is a median 2% of the largest size.", "series_in_PBEsol": {"hydrostatic_pressure": {"volume_change_%": [-1.5, 0.0, 1.5], "pressure_GPa": [6.04, 0.0, -5.57], "defect": {"change_in_formation_energy_meV": [163, 0, -163], "mean_distance_from_In_to_its_12_nearest_Ir_Å": [2.738, 2.755, 2.772]}}, "biaxial_strain_on_(1 1 1)": {"strain_%": [-2.0, -1.0, 0.0, 1.0, 2.0], "stress_GPa": [-19.63, -9.21, 0.0, 8.11, 15.22], "volume_change_per_unit_strain": 1.49, "defect": {"change_in_formation_energy_meV": [302, 157, 0, -167, -345], "mean_distance_from_In_to_its_12_nearest_Ir_Å": [2.724, 2.739, 2.755, 2.772, 2.791]}}, "uniaxial_stress_along_[1 0 0]": {"strain_%": [-1.0, 0.0, 1.0], "stress_GPa": [-5.1, 0.0, 4.96], "volume_change_per_unit_strain": 0.43, "defect": {"change_in_formation_energy_meV": [44, 0, -50], "mean_distance_from_In_to_its_12_nearest_Ir_Å": [2.751, 2.755, 2.76]}}}, "run_times": ["PBEsol relaxation, in the DFT code (108 atoms): 63 s on 32 vCPUs (AMD EPYC).", "PBEsol relaxation and search for lower states of the perfect supercell, in the DFT code (108 atoms): 84 s on 32 vCPUs (AMD EPYC).", "PBEsol relaxation and search for lower states, in the DFT code (108 atoms): 329 s on 32 vCPUs (AMD EPYC).", "PBEsol relaxations and searches for lower states under strain of the perfect supercell, in the DFT code, 3 runs (108 atoms): 140 to 717 s each on 32 vCPUs (AMD EPYC).", "PBEsol relaxations and searches for lower states under strain, in the DFT code, 3 runs (108 atoms): 871 to 1,541 s each on 32 vCPUs (AMD EPYC).", "r²SCAN relaxation and search for lower states of the perfect supercell, in the DFT code (108 atoms): 157 s on 32 vCPUs (AMD EPYC).", "r²SCAN relaxation and search for lower states, in the DFT code (108 atoms): 699 s on 32 vCPUs (AMD EPYC).", "RPBE relaxation and search for lower states of the perfect supercell, in the DFT code (108 atoms): 80 s on 32 vCPUs (AMD EPYC).", "RPBE relaxation and search for lower states, in the DFT code (108 atoms): 269 s on 32 vCPUs (AMD EPYC)."]}